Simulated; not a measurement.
{"formula": "V2CoPt3", "space_group": "Cmmm", "property": "magnetic ground state among collinear orders", "method": {"name": "r²SCAN", "program": "dft", "known_error": "On metals of V to Ni other than oxides and halides in our tests, it told rightly whether a magnet has a net moment or is an antiferromagnet in 82 of 96, made strong magnets' net moments 14% too large on average, and gave moments to 13 of 22 that have no magnetic order. Its competing phases and elements may have used any of our builds. Put on one zero, their energies agreed within 0.13 meV per atom in nine of ten, but about one magnetic run in fifty ended in another state."}, "notes": ["The moments are spins alone, and a site's is that within a sphere whose radius is about 0.4 of its atom's shortest bond.", "A label such as Pt1 counts that element's sites, in the structure's order.", "The values with spin–orbit coupling rest on a further run, with no atom moved and the spins started along c. All the others leave it out.", "r²SCAN puts the magnetic metals Cr, Fe and Co too low in energy beside many of their compounds, so one that has been made can seem unstable, most of all where that element is among its competing phases.", "Plain r²SCAN's moments in the antiferromagnetic metals that we tested were about right where the measured ones are large, but 1 to 2 μB too high where those are about 2 μB or less. Plain r²SCAN also gives moments, small or large, to many metals that have no magnetic order.", "r²SCAN's large moments on V made several metals' volumes over 5% too large in our tests."], "caution": "Some of these results are doubtful; see the notes after them.", "structure": {"cell": {"a": 3.833, "b": 11.501, "c": 3.812}, "sites": [["V", "4i", 0, 0.3367, 0], ["Co", "2a", 0, 0, 0], ["Pt", "2c", 0.5, 0, 0.5], ["Pt", "4j", 0, 0.1658, 0.5]], "relaxed_in": "r²SCAN", "starting_structure": "a calculated one from the Alexandria database"}, "values": {"magnetic_order": "antiferromagnetic", "kind_of_order_is_decided_in_this_method": true, "net_moment_μB_per_formula_unit": 0.0, "site_moments_μB": {"V": [1.63, -1.63], "Co": [1.87, -1.87], "Pt1": [0.07, -0.07], "Pt2": [0.04, -0.04]}, "with_spin_orbit": {"sizes_of_spin_moments_μB": {"V": 1.61, "Co": 1.86}}, "without_it_on_the_same_k_points": {"sizes_of_spin_moments_μB": {"V": 1.63, "Co": 1.86}}, "list_of_orders": [{"order": "spins opposed in none of the Co–V pairs at 2.69 Å, none of the V–V pairs at 2.70 Å, none of the Co–V pairs at 3.80 Å and half of the V–V pairs at 3.83 Å (1.3 μB on V)", "energy_meV_per_magnetic_atom": -51}, {"order": "the ground state's order (spins opposed in all of the Co–V pairs at 2.69 Å, all of the V–V pairs at 2.70 Å, none of the Co–V pairs at 3.80 Å and none of the V–V pairs at 3.83 Å)", "energy_meV_per_magnetic_atom": -44}, {"order": "spins opposed in all of the Co–V pairs at 2.69 Å, none of the V–V pairs at 2.70 Å, all of the Co–V pairs at 3.80 Å and half of the V–V pairs at 3.83 Å", "energy_meV_per_magnetic_atom": -32}, {"order": "Co opposed to V (spins opposed in all of the Co–V pairs at 2.69 Å, none of the V–V pairs at 2.70 Å, all of the Co–V pairs at 3.80 Å and none of the V–V pairs at 3.83 Å)", "energy_meV_per_magnetic_atom": -9.4}, {"order": "parallel spins (1.0 μB on V)", "energy_meV_per_magnetic_atom": 0}]}, "ground_state": {"method": "r²SCAN", "program": "dft", "energy_above_hull_meV_per_atom": 56}, "notes_on_the_results": {"notes": ["By their coarse meshes of k-points, the list's energies can be several meV off.", "Spins are opposed in all of the Co–V pairs at 2.68 Å and in all of the V–V pairs at 2.77 Å. The spins form alternating (100) layers, 1.9 Å apart.", "This is the lowest state found from 15 collinear starts. The list's distances and energies, per V or Co atom, are from rougher runs with fewer k-points, on the structure relaxed from parallel spins. With the two compared states relaxed and with the full k-points, this state lies 51 meV per V or Co atom below parallel spins. The order that is lowest in the list ends 1.2 meV per V or Co atom above this one. The list leaves out further states, from −25 up."]}}